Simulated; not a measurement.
{"step": "CH3CHCH2N(CH3)CH3* → CH3CHCHN(CH3)CH3* + H*", "face": "θ-CuAl₂(001)", "about": "Part of a network of reactions for the thermal atomic layer deposition of CuAl2 on itself. The slab was cut from the crystal at rev-vdW-DF2's lattice (a = 6.044, c = 4.870 Å), and is 7.1 Å thick, with its lowest 55% of atoms held and Al outermost. In rev-vdW-DF2 it had the lowest surface energy of 29 endings of 9 low-index faces that aren't polar, each in its smallest cell, at chemical potentials midway between those of the film's equilibria with its two neighbouring solids. In rev-vdW-DF2's tests of this slab with Cl, CO and an adatom, a finer k-mesh than the energies' moved an energy of adsorption by up to 0.07 eV (5.8%), a wider cell (where the site was the same) by 0.02 eV (1.8%), and more held layers by 0.10 eV (8.0%), where the percentages are of those energies' mean size. The film is taken to be this form of the crystal, though it may grow in another, or be amorphous.", "method": "Plane-wave PAW DFT in our DFT code. rev-vdW-DF2 made the structures and vibrations, from starts that learned potentials proposed, and r²SCAN+rVV10, optB88-vdW and RPBE are single points on those structures. optB88-vdW is close kin to rev-vdW-DF2, so their agreement shows little, and RPBE has no dispersion, so it binds large fragments too weakly. A star marks what is adsorbed. Each fragment is alone in its cell on a clean face, where a film that grows is crowded and rough. Energies are electronic, with no zero-point energy unless they say so. The slab is Al64Cu24, with its lowest 48 atoms held, in a cell of 1.46 nm² by 25 Å, with a dipole correction. Its k-mesh is 3×3 for structures and 3×3 for energies, which are extrapolated from a Gaussian smearing of 0.2 eV. Each energy had a search for lower electronic states. rev-vdW-DF2's also tested for a magnet, and the other methods have spin only where it found one. Wavenumbers are with the slab held still, so by the reduced mass the stretch of a bond to one of its atoms is too low, by up to about half where that atom is much the lighter. Reactants and products are each at their lowest found, and apart, from runs that aren't among those timed here. Atoms count as bonded within 1.22 times the sum of their covalent radii plus 0.1 Å, and hollows of different stacking aren't told apart.", "search": "The learned potential PET-MAD began 18 scans and 40 guesses with the bonds half made, and refined the lowest, which it also tried at 24 other places. Another learned potential climbed from 32 copies of the lowest tops. DFT tried 4 of the lowest paths, and a lower one may exist. Moves between sites and conformers are taken to be faster than the step. One calculator jumped between all these structures, which is the likely cause of any warning on its trajectory's energy.", "known_errors": ["Against 15 barriers of small molecules on Ru, Rh, Ir and NiAl, derived from measurements (three are those of functionals that match molecular beams, one of them RPBE), the mean absolute error was 0.41 eV (46% of the mean size) in rev-vdW-DF2, 0.50 (55%) in r²SCAN+rVV10, 0.35 (39%) in optB88-vdW and 0.16 (18%) in RPBE. On average rev-vdW-DF2 put the 7 from the gas 0.56 eV (77%) too low, the 5 splittings on the surface 0.29 eV (31%) too low and the 3 recombinations 0.28 eV (22%) too high. In rev-vdW-DF2, 29 differences between them of over 0.2 eV (0.87 on average) were 58% off, and 86% had the right sign. So rev-vdW-DF2 missed our pass mark (0.2 eV and 25%, with differences under 50% off and 85% right in sign). RPBE met it. Trends between faces are barely tested. No measured case had a halogen, a precursor or a large ligand, or was on Mo or a silicide.", "A random 162 steps were searched again on PET-MAD alone, about three times as hard and from another seed. In rev-vdW-DF2 its top was over 0.1 eV lower (about 14% of a typical barrier) in 24, and that much higher in 11. Only 10 of the lower ones were converged saddles that lead to the products, and those were at most 0.5 eV lower.", "As a test of the program alone, VASP made r²SCAN+rVV10 single points on the same structures for 1099 steps of smaller fragments without spin. Its barriers differed from our DFT code's by a mean 0.004 eV (0.6% of their mean size), and by at most 0.03."], "outcome": "The top is a saddle that was converged on DFT's forces, with a negative curvature along its mode. DFT relaxations from its two sides gave the structures before and after it. Those could stop at 0.05 eV/Å, so either may be a shelf and no true minimum.", "top_above_the_reactants_eV": {"rev-vdW-DF2": 1.36, "r²SCAN+rVV10": 1.5, "optB88-vdW": 1.37, "RPBE": 1.15, "range": "0.35 eV, 26% of their mean size (0.14 eV without RPBE)"}, "reaction_energy_eV": {"rev-vdW-DF2": 0.43, "r²SCAN+rVV10": 0.36, "optB88-vdW": 0.38, "RPBE": 0.57, "range": "0.21 eV, 48% of their mean size (0.07 eV without RPBE)", "signs": "agree"}, "rates": {"about": "By transition-state theory, at kT/h over the highest in free energy of the top and the two sides, with no tunnelling, diffusion or count of equivalent paths. Where two fragments meet, a constant is per site, and is to be multiplied by both coverages. The adsorbate's atoms vibrate harmonically on a rigid slab, with imaginary modes and those under 50 cm⁻¹ raised to that, which understates the entropy of what is loosely bound.", "°C": [200, 300, 400], "forward": {"rev-vdW-DF2_zero_point_change_to_the_top_eV": -0.19, "rev-vdW-DF2_prefactor_over_the_top_at_300_°C_per_s": "7.9e+13", "log10_rate_constant_per_s": {"rev-vdW-DF2": [1.2, 3.5, 5.2], "r²SCAN+rVV10": [-0.2, 2.3, 4.1], "optB88-vdW": [1.2, 3.5, 5.2], "RPBE": [3.5, 5.4, 6.8], "range": [3.7, 3.1, 2.7], "range_without_RPBE": [1.4, 1.2, 1.1]}}, "backward": {"rev-vdW-DF2_zero_point_change_to_the_top_eV": -0.02, "rev-vdW-DF2_prefactor_over_the_top_at_300_°C_per_s": "2.3e+14", "log10_rate_constant_per_s": {"rev-vdW-DF2": [4.5, 6.3, 7.6], "r²SCAN+rVV10": [2.3, 4.5, 6.0], "optB88-vdW": [3.9, 5.8, 7.1], "RPBE": [8.3, 9.4, 10.2], "range": [6.0, 4.9, 4.2], "range_without_RPBE": [2.2, 1.8, 1.6]}}}, "in_rev-vdW-DF2": {"apart": {"CH3CHCH2N(CH3)CH3*": "C to 1 Al; N to 1 Al", "CH3CHCHN(CH3)CH3*": "C to 1 Al (×2); N to 1 Al", "H*": "H to 1 Al"}, "along_the_path": {"before": {"eV_against_the_top_on_the_structures_mesh": -0.5, "parting_C7–H8_Å": 1.14, "bonded": "C to 1 Al"}, "top": {"eV_against_the_top_on_the_structures_mesh": 0.0, "parting_C7–H8_Å": 1.72, "bonded": "C to 1 Al; H to 1 Al"}, "after": {"eV_against_the_top_on_the_structures_mesh": -0.21, "parting_C7–H8_Å": 2.64, "bonded": "C to 1 Al; H to 1 Al"}}, "at_the_top": {"bonds_to_the_slab_Å": {"C5–Al(s)": [2.12], "H8–Al(s)": [1.71]}, "own_bonds_Å": {"C1–C5": 1.54, "C5–C7": 1.45, "C7–N10": 1.36, "N10–C11": 1.45, "N10–C15": 1.46}, "bader_charge_e": -0.82, "bader_charges_e": {"C1": 0.02, "C5": -0.46, "C7": 0.46, "N10": -1.07, "C11": 0.33, "C15": 0.34}, "work_function_eV": {"clean": 4.06, "with_it": 3.27}, "largest_move_of_a_slab_atom_Å": 0.42, "wavenumbers_cm-1": "434i 41 67 78 93 108 162 189 200 221 230 266 352 425 456 564 573 716 814 828 877 932 1017 1034 1045 1072 1097 1118 1153 1212 1283 1331 1350 1389 1400 1423 1427 1427 1433 1441 1445 1462 1500 2841 2882 2905 2954 2975 2984 2992 2992 3032 3039 3044", "structure_Å": "C1 0.00 0.00 3.02; H2 -0.07 -0.20 4.10; H3 0.87 0.66 2.85; H4 0.22 -0.95 2.52; C5 -1.29 0.63 2.47; H6 -2.14 -0.07 2.58; C7 -1.57 1.92 3.07; H8 -1.68 3.05 1.79; H9 -0.69 2.51 3.38; N10 -2.69 2.25 3.77; C11 -3.95 1.55 3.55; H12 -4.61 1.75 4.40; H13 -4.45 1.90 2.62; H14 -3.79 0.47 3.48; C15 -2.83 3.64 4.17; H16 -3.54 3.71 5.00; H17 -3.20 4.25 3.32; H18 -1.86 4.04 4.49; Al(s) -1.12 0.79 0.37; Al(s) -1.97 3.75 0.26"}}, "run_times": ["a search for a fragment's poses with the learned potential PET-MAD (106 atoms): 870 s on 16 vCPUs (AMD EPYC).", "a search for a step's saddles with the learned potential PET-MAD (106 atoms): 1,221 s on 16 vCPUs (AMD EPYC).", "rev-vdW-DF2 search for a saddle and its ends in our DFT code, with the learned potential PET-MAD choosing the steps, 2 runs (106 atoms): 549 to 1,074 s each on 16 vCPUs (AMD EPYC).", "rev-vdW-DF2 relaxation of a slab in our DFT code (88 atoms): 45 s on 16 vCPUs (AMD EPYC).", "rev-vdW-DF2 single point on a slab in our DFT code, with a search for lower electronic states, 3 runs (88 to 106 atoms): 29 to 689 s each on 16 vCPUs (AMD EPYC).", "r²SCAN+rVV10 single point on a slab in our DFT code, with a search for lower electronic states, 2 runs (88 to 106 atoms): 112 to 371 s each on 16 vCPUs (AMD EPYC, Intel Xeon).", "optB88-vdW single point on a slab in our DFT code, with a search for lower electronic states, 2 runs (88 to 106 atoms): 32 to 130 s each on 16 vCPUs (AMD EPYC, Intel Xeon).", "RPBE single point on a slab in our DFT code, with a search for lower electronic states, 2 runs (88 to 106 atoms): 34 to 84 s each on 16 vCPUs (AMD EPYC, Intel Xeon).", "searches for saddles and their ends with a learned potential, and not DFT (106 atoms): 24 s on one shared H100.", "rev-vdW-DF2 force constants of an adsorbate by finite differences in our DFT code, 3 runs (106 atoms): 932 to 1,815 s each on 16 vCPUs (AMD EPYC, Intel Xeon)."]}